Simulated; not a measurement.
{"formula": "MnCo5Ga6", "space_group": "Immm", "property": "Bader charges", "method": {"name": "r²SCAN, with Bader's analysis of the density", "program": "our DFT code", "known_error": "In our tests on over 100 crystals, our DFT code's and VASP's mean charges of an element differed by 0.01 e in the median, and by about 0.3 e at most, in perchlorates, where our DFT code's match a calculation with all the electrons."}, "notes": ["Sites are numbered by element in the order of the structure's list, and are given only where an element's atoms differ by 0.05 e or more.", "A Bader charge is not an oxidation state: in a salt it's usually smaller, and in an alloy it also counts how the atoms share the space.", "Our own script averages the atoms' charges, and gives any maximum of the density on a bond between two like atoms of a non-metal or metalloid to those atoms.", "Electrons between the atoms, as in an electride, count as an atom's unless the density has a maximum there.", "The remaining notes are on the crystal's structure and ground state.", "r²SCAN puts the magnetic metals Cr, Fe and Co too low in energy beside many of their compounds, so one that has been made can seem unstable, most of all where that element is among its competing phases.", "r²SCAN can give a metal moments that are too large, or that the real one lacks, and can choose the wrong order."], "structure": {"cell": {"a": 4.052, "b": 5.873, "c": 12.152}, "sites": [["Mn", "2a", 0, 0, 0], ["Co", "2d", 0.5, 0, 0.5], ["Co", "4i", 0, 0, 0.3302], ["Co", "4j", 0.5, 0, 0.1579], ["Ga", "4h", 0, 0.2327, 0.5], ["Ga", "8l", 0, 0.2595, 0.1714]], "relaxed_in": "r²SCAN", "starting_structure": "a calculated one from the Alexandria database"}, "values": {"mean_charges_e": {"Mn": 0.42, "Co": -0.34, "Ga": 0.22}, "charges_of_unlike_sites_e": {"Co1": -0.43, "Co2": -0.24, "Co3": -0.4, "Ga1": 0.17, "Ga2": 0.24}, "mean_basin_volumes_Å3": {"Mn": 11.3, "Co": 12.2, "Ga": 12.0}}, "ground_state": {"method": "r²SCAN", "program": "our DFT code", "energy_above_hull_meV_per_atom": 42, "magnetic_order": "antiferromagnetic"}, "run_times": {"this_property": ["Our DFT code, r²SCAN single point with Bader charges (24 atoms, 288 k-points, spin-polarised): 2.4 min on 16 vCPUs (AMD EPYC)."]}}